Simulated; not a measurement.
{"formula": "Li3Sr2MoO6", "space_group": "C2/m", "property": "band gap", "method": {"name": "HSE06, without phonons or spin–orbit coupling", "program": "dft", "known_error": "In our one test on a magnet of a 4d or 5d metal HSE06's gap was about 2 eV wider than the measured one, and in 44 magnetic insulators of 3d metals it missed by 0.7 eV on average."}, "notes": ["Whether the gap is direct is judged in the zone of the magnetic cell, which is twice as large as the crystal's primitive cell and folds its bands.", "An atomic sphere holds only a third to three quarters of a 4d or 5d ion's spin.", "The remaining notes are on the crystal's structure and ground state.", "The gap in r²SCAN+U may be too narrow, but a U on Mo or W can also open a gap in a crystal that is really a metal.", "r²SCAN+U can choose the wrong magnetic order, or give one to a crystal that really has none.", "A U can give moments to a compound with one d electron that really has none, as it does the metal SrVO₃, and VO₂, whose ions really pair."], "caution": "Some of these results are doubtful; see the notes after them.", "structure": {"cell": {"a": 5.714, "b": 10.746, "c": 5.203, "beta": 109.07}, "sites": [["Li", "2a", 0, 0, 0], ["Li", "4g", 0, 0.3916, 0], ["Sr", "4h", 0, 0.1718, 0.5], ["Mo", "2d", 0, 0.5, 0.5], ["O", "4i", 0.2732, 0, 0.7302], ["O", "8j", 0.2029, 0.3706, 0.7436]], "relaxed_in": "r²SCAN+U (U = 2.7 eV on Mo)", "starting_structure": "a guess, made by putting other elements into a known structure and scaling its cell"}, "values": {"band_gap_eV": 1.85, "gap_type": "indirect, but nearly direct", "least_direct_gap_eV": 1.87, "sizes_of_the_largest_moments_within_atomic_spheres_μB": {"Mo": 0.54}}, "ground_state": {"method": "r²SCAN+U", "program": "dft", "energy_above_hull_meV_per_atom": 95, "band_gap_eV": 1.45, "magnetic_order": "antiferromagnetic"}, "notes_on_the_results": {"notes": ["HSE06 can hold up moments and open a false gap in a compound of a 4d or 5d metal that is really a metal, as many ruthenates and molybdates are.", "The remaining notes are on the crystal's structure and ground state.", "The crystal's relaxation moved far from the starting structure."]}, "run_times": {"this_property": ["HSE06 single point with band energies, 2 runs (24 atoms, 24 k-points, bands at 4 k-points, spin-polarised): 1.7 to 3.3 min each on 16 vCPUs (Intel Xeon).", "PBEsol+U single point, 2 runs (24 atoms, 12 k-points, spin-polarised): 10 to 23 s each on 4 vCPUs (Intel Xeon).", "PBEsol+U search for the lowest filling of the orbitals (24 atoms, 12 k-points, spin-polarised, light settings): 2.3 min on 4 vCPUs (Intel Xeon).", "Together these used 92 vCPU-minutes."]}}